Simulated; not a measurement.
{"formula": "Ca4Ag3F12", "space_group": "Im-3", "property": "magnetocrystalline anisotropy and orbital moments", "method": {"name": "r²SCAN with spin–orbit coupling, by second variation with a local stand-in for r²SCAN's exchange–correlation kernel in the spins' response", "program": "dft", "known_error": "On 20 ferromagnetic metals in our tests, given their measured structures and orders, it had the measured easy direction for 15 and the anisotropy constant within a factor of two for 10, but another order can reverse its sign."}, "notes": ["These values belong to the calculated collinear order, which may well not be the real one, and another order would have others.", "The finest k-mesh has 125 points, with 169 empty bands and a smearing of 0.1 eV.", "By its cubic symmetry the crystal has no anisotropy of second order.", "The remaining notes are on the crystal's structure and ground state.", "Without a U, r²SCAN can turn an insulating oxide or halide with moments into a metal.", "r²SCAN can give a metal moments that are too large, or that the real one lacks, and can choose the wrong order."], "caution": "The crystal's structure or ground state is in some doubt; see the notes after the results.", "values": {"anisotropy_constant_MJ_per_m3": null}, "structure": {"cell": {"a": 8.499}, "sites": [["Ag", "6b", 0, 0.5, 0.5], ["Ca", "8c", 0.25, 0.25, 0.25], ["F", "24g", 0, 0.1914, 0.3156]], "relaxed_in": "r²SCAN", "starting_structure": "a calculated one from the Alexandria database"}, "ground_state": {"method": "r²SCAN", "program": "dft", "energy_above_hull_meV_per_atom": 82, "magnetic_order": "ferromagnetic", "kind_of_order_is_decided_in_this_method": false}, "notes_on_the_results": {"notes": ["None of the figures below is given as a value, since it is an oxide or a halide that comes out as a metal, which is often false and then spoils the anisotropy.", "Spin–orbit coupling is added to the collinear state by second variation. In r²SCAN the spin moments within atomic spheres are Ag 0.22 μB.", "Orbital moments within atomic spheres, in second variation, with the spins along a, and positive where parallel to the atom's spin: Ag 0.057 μB.", "The remaining notes are on the crystal's structure and ground state.", "The magnetic order is undecided, since the lowest states are too close to rank with confidence."]}, "run_times": {"this_property": ["r²SCAN single point with force-theorem magnetic anisotropy (19 atoms, 5×5×5 k-mesh, spin-polarised): 24 s on 16 vCPUs (AMD EPYC)."]}}